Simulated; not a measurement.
{"formula": "Sr2TmReO6", "space_group": "Fm-3m", "property": "magnetic moments under pressure", "method": {"name": "r²SCAN, from cells of slightly less and more volume with the shape and atoms relaxed, at 0 K", "program": "our DFT code", "known_error": "In our tests of r²SCAN on three strongly magnetic metals, the net moment's fall with pressure was within 12% of the measured one in two of them, but three times too small in YFe₂, and in 29 crystals whose d ln m/d ln V was 1 or more, another meta-GGA found no magnetic order in half, and typically differed by a factor of two in the rest; none of those tests used our PAW files with 4f in the core."}, "notes": ["The values leave out spin–orbit coupling.", "The remaining notes are on the crystal's structure and ground state.", "Tm is calculated as trivalent, with its 4f electrons held in the core, so their moment and levels are left out. Its PAW file is pslibrary's, regenerated with an added f projector that was set by agreement with VASP.", "Without a U, r²SCAN can turn an insulating oxide or halide with moments into a metal.", "r²SCAN can give a metal moments that are too large, or that the real one lacks, and can choose the wrong order."], "caution": "The crystal's structure or ground state is in some doubt; see the notes after the results.", "structure": {"cell": {"a": 8.2}, "sites": [["Sr", "8c", 0.25, 0.25, 0.25], ["Tm", "4a", 0, 0, 0], ["Re", "4b", 0.5, 0.5, 0.5], ["O", "24e", 0.2624, 0, 0]], "relaxed_in": "r²SCAN", "starting_structure": "a calculated one from the Materials Project"}, "values": {"log_moment_slope_with_log_volume": 0.08, "hydrostatic_bulk_modulus_GPa": 166}, "ground_state": {"method": "r²SCAN", "program": "our DFT code", "energy_above_hull_meV_per_atom": 35, "magnetic_order_without_4f_moments": "ferromagnetic", "kind_of_order_is_decided_in_this_method": false}, "notes_on_the_results": {"notes": ["With 2% less and more volume (steps of 0.02 in ln V), and the shape and atoms relaxed, in the same magnetic order, the pressure changes by +3.47 and −3.17 GPa, which is a bulk modulus of 166 GPa.", "The integral of the spin density's size, which is 0.21 μB per atom, changes by −0.15% when squeezed and by +0.15% when stretched, so d ln m/d ln V is 0.08. The net moment doesn't change.", "The remaining notes are on the crystal's structure and ground state.", "The magnetic order is undecided, since the lowest states are too close to rank with confidence.", "The Re ions lie on a symmetry axis and, by a rough count from the net moment, may have their d level partly filled. Uniform strains that split it led to no clearly lower state, but no run started from a Jahn–Teller distortion that alternates from ion to ion. So r²SCAN could have missed a gap that needs such a distortion, or an order of the orbitals or charges.", "The ground state leaves out spin–orbit coupling, which is strong on Re, and can change or remove the moments, and with them the order and any gap."]}, "run_times": {"this_property": ["Our DFT code, r²SCAN relaxation in a fixed cell, 3 runs (10 atoms, 9×9×9 k-mesh, spin-polarised): from 9 s (1 step) to 18 s (3 steps) on 16 vCPUs (AMD EPYC), summing to 41 s."]}}